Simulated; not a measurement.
{"formula": "MgFeV(P2O7)2", "space_group": "P1", "property": "refractive index and optical absorption", "method": {"name": "r²SCAN+U by independent particles, moved to HSE06's gap, without excitons, local fields, phonons or spin–orbit coupling", "program": "dft", "known_error": "We have no test on magnets, and in our tests on 54 other crystals with direct gaps over 1.2 eV, it missed the refractive index measured below the gap by 3% on average."}, "notes": ["In a magnet one shift for all transitions is crude, and those within an ion's own shell, which colour many such crystals, are missing.", "The onsets share the error of HSE06's gap. In our tests on 44 magnetic insulators of 3d metals, HSE06 missed the measured gap, mostly an edge of absorption, by 0.7 eV on average, and was usually too wide.", "The remaining notes are on the crystal's structure and ground state.", "In our tests on oxides, the gap in r²SCAN with a U missed measured ones by 0.5 eV on average, and was about as often too wide as too narrow.", "r²SCAN+U can choose the wrong magnetic order, or give one to a crystal that really has none."], "caution": "Some of these results are doubtful; see the notes after them.", "structure": {"cell": {"a": 5.016, "b": 6.961, "c": 8.034, "alpha": 90.27, "beta": 90.23, "gamma": 106.42}, "sites": [["Mg", "1a", 0.0023, 0.0039, -0.0038], ["Fe", "1a", 0.8983, 0.6511, 0.671], ["V", "1a", 0.5144, 0.2258, 0.2016], ["P", "1a", 0.0956, 0.4466, 0.0059], ["P", "1a", 0.3194, 0.432, 0.5031], ["P", "1a", 0.4614, 0.8355, 0.9336], ["P", "1a", 0.9383, 0.0409, 0.4121], ["O", "1a", 0.1075, 0.0307, 0.2523], ["O", "1a", 0.1399, 0.5727, 0.5161], ["O", "1a", 0.1315, 0.2056, 0.533], ["O", "1a", 0.2308, 0.8799, 0.8328], ["O", "1a", 0.2533, 0.285, 0.0072], ["O", "1a", 0.3226, 0.6548, 0.0543], ["O", "1a", 0.4379, 0.4367, 0.3295], ["O", "1a", 0.5407, 0.4636, 0.6372], ["O", "1a", 0.6016, 0.0153, 0.0465], ["O", "1a", 0.6794, 0.1067, 0.3749], ["O", "1a", 0.7081, 0.7941, 0.8488], ["O", "1a", 0.8757, 0.4142, 0.1378], ["O", "1a", 0.8662, 0.8522, 0.5121], ["O", "1a", 0.9909, 0.4668, 0.8333]], "relaxed_in": "r²SCAN+U (U = 2.5 eV on Fe and 1 eV on V)", "starting_structure": "a calculated one from the Materials Project"}, "values": {"refractive_index_at_long_wavelengths": 1.66, "electronic_permittivity": 2.76, "refractive_index_at_589_nm": 1.69, "refractive_index_at_589_nm_by_polarisation": {"at 34° from b": 1.66, "at 22° from c": 1.69, "at 26° from a": 1.72}, "birefringence_at_long_wavelengths": 0.054, "birefringence_at_589_nm": 0.059, "abbe_number": 26, "onset_of_direct_absorption_at_1_per_μm_eV": 2.88, "onset_above_band_gap_eV": 0.01, "onset_of_direct_absorption_at_10_per_μm_eV": 4.45, "direct_absorption_at_589_nm_per_μm": 0, "efficiency_of_an_ideal_solar_cell_0.5_μm_thick_by_direct_absorption_percent": 2.8}, "ground_state": {"method": "r²SCAN+U", "program": "dft", "energy_above_hull_meV_per_atom": 60, "magnetic_order": "antiferromagnetic"}, "notes_on_the_results": {"notes": ["Every transition is moved up by 1.32 eV, which makes the least direct gap 2.88 eV, as in HSE06. That is also its band gap, to within 0.02 eV.", "The transition across r²SCAN+U's least direct gap is forbidden or nearly so: its Kane energy 2|p|²/m is under 0.01 eV. No transition at that point up to 3.0 eV higher has a mean Kane energy of 1 eV.", "Some polarisation reaches 1 per μm at 2.88 eV, but from 3.63 to 4.22 eV none does, and only at 4.48 eV do they all. The first polarisation lies at 47° from c and the last at 42° from b, 83° apart. In between, the strongest absorption falls back to 0.00 per μm, at 3.73 eV.", "Up to 10 eV, the mean ε₂, smoothed by 0.1 eV, has peaks of 1.2 at 4.6 eV, 0.88 at 5.6 eV, 1.1 at 7.1 eV and 1.0 at 8.6 eV.", "Sunlight (AM1.5G) offers 2.6 mA/cm² above the band gap of 2.87 eV, of which a film 500 nm thick on a mirror, with no reflection at its front, absorbs 1.2. With only the radiative loss of a perfect absorber with that gap, a film's efficiency would be 2.8%.", "A weaker band lies below the main absorption, and the onset at 1 per μm may be either's."]}, "run_times": {"this_property": ["HSE06 single point with band energies (42 atoms, 18 k-points, bands at 8 k-points, spin-polarised): 2.4 min on 32 vCPUs (Intel Xeon).", "r²SCAN+U single point with independent-particle optics (42 atoms, 80 k-points, 282 bands, k·p interpolation between the k-points, spin-polarised): 6.8 min on 16 vCPUs (Intel Xeon).", "r²SCAN+U single point with independent-particle optics (42 atoms, 80 k-points, 1 k-point for the optics, 78 empty bands, spin-polarised): 7.2 min on 16 vCPUs (Intel Xeon).", "Together these used 5.0 vCPU-hours."]}}